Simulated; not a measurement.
{"formula": "Rb4PbBr6", "space_group": "R-3c", "property": "phonon spectrum", "method": {"name": "harmonic phonons by finite displacements in r²SCAN+rVV10", "program": "The DFT code for the forces and phonopy 4.13 for the interpolation, with our own scripts for the force constants and sums", "known_error": "In our tests of r²SCAN on insulators without moments, the highest optical frequency at Γ, without any longitudinal shift, was typically 1.3% from the measured one (91 crystals) and the entropy at 298 K 1.2% (62), with nine in ten within about 6 and 4%, but one soft polar mode was 30% too low."}, "notes": ["The force constants are from frozen waves at 4 distinct wavevectors, on a superlattice that is at least 18 Å across.", "The LO–TO splitting is from Born charges and ε∞ found by perturbation theory with r²SCAN.", "The optical frequencies at Γ are without the shift of the longitudinal modes.", "The sums over the modes are given whether or not the crystal survives to each temperature, and leave out anharmonicity and thermal expansion.", "An instability between the calculated wavevectors could be missed, as could a weak one to a uniform strain.", "The Debye temperature is that of a Debye spectrum with the same mean frequency, and can lie far from the usual one, which rests on the sound waves.", "The dispersion's lines are in the reciprocal axes of the conventional cell, and run from Γ up to the wave that doubles the primitive cell. A point with * is interpolated, which is least sure for the lowest branches, and can make a real mode imaginary. At ζ = 0 the longitudinal modes have their shift for that direction.", "Wavevectors q are in the reciprocal axes of the conventional cell.", "The vibrations are calculated without spin–orbit coupling, which can shift them with such heavy atoms.", "The remaining notes are on the crystal's structure and ground state.", "Without spin–orbit coupling, the gap in r²SCAN+rVV10 of a halide of Tl or Pb is typically about 10% too narrow.", "With spin–orbit coupling a gap in r²SCAN+rVV10 is usually too narrow, so it needn't be nearer the real one than the gap without."], "values": {"has_imaginary_modes": false, "highest_frequency_cm-1": 142, "optical_frequencies_at_gamma_cm-1": [24, 24, 36, 36, 39, 42, 46, 46, 48, 49, 50, 50, 52, 53, 56, 56, 56, 56, 56, 58, 58, 61, 62, 64, 66, 66, 66, 66, 66, 66, 72, 72, 72, 74, 75, 75, 78, 78, 78, 78, 82, 82, 86, 90, 92, 93, 93, 94, 94, 95, 99, 99, 108, 113, 115, 115, 116, 116, 116, 122, 122, 132, 134], "highest_longitudinal_frequency_at_gamma_cm-1": 142, "frequencies_at_zone_boundary_cm-1": {"q = (1/2, 0, 1/2)": [22, 22, 22, 22, 37, 37, 38, 38, 41, 41, 45, 45, 48, 48, 51, 51, 54, 54, 55, 55, 58, 58, 59, 59, 62, 62, 63, 63, 64, 64, 67, 67, 69, 69, 72, 72, 75, 75, 76, 76, 78, 78, 82, 82, 88, 88, 89, 89, 92, 92, 93, 93, 102, 102, 108, 108, 113, 113, 116, 116, 121, 121, 133, 133, 134, 134], "q = (0, 1/2, 1)": [25, 25, 27, 30, 32, 38, 38, 38, 42, 45, 45, 46, 47, 50, 50, 52, 53, 53, 54, 56, 57, 57, 58, 59, 59, 61, 62, 65, 65, 66, 67, 68, 68, 70, 71, 71, 72, 74, 75, 79, 80, 80, 80, 83, 83, 86, 89, 90, 91, 92, 93, 94, 97, 104, 104, 108, 112, 114, 115, 121, 123, 124, 131, 132, 132, 136], "q = (0, 0, 3/2)": [32, 32, 32, 32, 35, 35, 39, 39, 39, 39, 39, 39, 50, 50, 50, 50, 53, 53, 57, 57, 57, 57, 61, 61, 64, 64, 64, 64, 67, 67, 68, 68, 68, 68, 70, 70, 75, 75, 75, 75, 80, 80, 80, 80, 82, 82, 86, 86, 93, 93, 93, 93, 106, 106, 108, 108, 108, 108, 126, 126, 126, 126, 128, 128, 132, 132]}, "dispersion_cm-1": {"(ζ, 0, 0)": {"ζ = 0": [0, 0, 0, 24, 24, 36, 36, 39, 42, 46, 46, 48, 49, 50, 50, 52, 53, 56, 56, 56, 56, 56, 58, 58, 61, 62, 64, 66, 66, 66, 66, 67, 67, 72, 72, 72, 74, 75, 77, 77, 78, 78, 82, 82, 85, 86, 90, 92, 93, 93, 94, 94, 95, 99, 108, 111, 113, 115, 115, 116, 116, 122, 122, 132, 134, 140], "ζ = 3/4*": [26, 27, 28, 31, 33, 37, 38, 38, 40, 42, 44, 46, 46, 48, 52, 52, 53, 54, 54, 55, 56, 59, 59, 60, 61, 61, 64, 64, 65, 66, 68, 68, 69, 69, 71, 73, 73, 74, 74, 76, 77, 79, 81, 83, 84, 85, 88, 90, 91, 92, 93, 94, 97, 103, 104, 110, 112, 112, 118, 121, 124, 124, 131, 132, 132, 134], "ζ = 3/2": [25, 25, 27, 30, 32, 38, 38, 38, 42, 45, 45, 46, 47, 50, 50, 52, 53, 53, 54, 56, 57, 57, 58, 59, 59, 61, 62, 65, 65, 66, 67, 68, 68, 70, 71, 71, 72, 74, 75, 79, 80, 80, 80, 83, 83, 86, 89, 90, 91, 92, 93, 94, 97, 104, 104, 108, 112, 114, 115, 121, 123, 124, 131, 132, 132, 136]}, "(ζ, ζ, 0)": {"ζ = 0": [0, 0, 0, 24, 24, 36, 36, 39, 42, 46, 46, 48, 49, 50, 50, 52, 53, 56, 56, 56, 56, 56, 58, 58, 61, 62, 64, 66, 66, 66, 66, 67, 67, 72, 72, 72, 74, 75, 77, 77, 78, 78, 82, 82, 85, 86, 90, 92, 93, 93, 94, 94, 95, 99, 108, 111, 113, 115, 115, 116, 116, 122, 122, 132, 134, 140], "ζ = 1/3*": [20, 23, 26, 31, 31, 35, 36, 42, 42, 44, 45, 45, 46, 50, 50, 51, 53, 53, 55, 55, 55, 58, 59, 60, 61, 62, 62, 63, 65, 66, 67, 68, 70, 70, 71, 72, 72, 74, 74, 77, 79, 80, 81, 82, 83, 86, 89, 90, 92, 93, 94, 94, 97, 105, 105, 108, 110, 113, 115, 119, 122, 124, 128, 132, 133, 137], "ζ = 1/2": [25, 25, 27, 30, 32, 38, 38, 38, 42, 45, 45, 46, 47, 50, 50, 52, 53, 53, 54, 56, 57, 57, 58, 59, 59, 61, 62, 65, 65, 66, 67, 68, 68, 70, 71, 71, 72, 74, 75, 79, 80, 80, 80, 83, 83, 86, 89, 90, 91, 92, 93, 94, 97, 104, 104, 108, 112, 114, 115, 121, 123, 124, 131, 132, 132, 136]}, "(0, 0, ζ)": {"ζ = 0": [0, 0, 0, 24, 24, 36, 36, 39, 42, 46, 46, 48, 49, 50, 50, 52, 53, 56, 56, 56, 56, 58, 58, 58, 61, 62, 64, 66, 66, 66, 66, 67, 67, 72, 72, 72, 74, 75, 75, 77, 77, 78, 78, 82, 82, 86, 90, 92, 93, 93, 94, 94, 99, 99, 108, 113, 115, 115, 116, 116, 116, 122, 122, 132, 134, 142], "ζ = 3/4*": [22, 22, 30, 30, 34, 35, 39, 39, 39, 41, 43, 43, 49, 49, 50, 54, 54, 56, 57, 57, 57, 57, 57, 61, 62, 63, 63, 64, 64, 64, 68, 68, 70, 70, 70, 71, 74, 74, 74, 74, 74, 78, 82, 82, 87, 87, 88, 90, 90, 91, 91, 96, 98, 101, 101, 112, 112, 115, 118, 118, 121, 129, 129, 132, 133, 136], "ζ = 3/2": [32, 32, 32, 32, 35, 35, 39, 39, 39, 39, 39, 39, 50, 50, 50, 50, 53, 53, 57, 57, 57, 57, 61, 61, 64, 64, 64, 64, 67, 67, 68, 68, 68, 68, 70, 70, 75, 75, 75, 75, 80, 80, 80, 80, 82, 82, 86, 86, 93, 93, 93, 93, 106, 106, 108, 108, 108, 108, 126, 126, 126, 126, 128, 128, 132, 132]}}, "density_of_states": {"bin_width_cm-1": 10, "percent_of_modes": [0, 1, 4, 6, 9, 15, 15, 13, 8, 8, 5, 6, 4, 5, 0]}, "mean_frequency_cm-1": 74, "mean_frequency_by_element_cm-1": {"Rb": 67, "Pb": 70, "Br": 78}, "debye_temperature_of_the_mean_frequency_K": 141, "widest_gap_cm-1": 0, "zero_point_energy_meV_per_atom": 13.7, "vibrational_free_energy_meV_per_atom": {"50 K": 11, "100 K": 1, "200 K": -37, "298 K": -86, "600 K": -283, "1000 K": -604}, "vibrational_entropy_J_per_K_mol_atoms": {"50 K": 13.0, "100 K": 27.1, "200 K": 43.4, "298 K": 53.2, "600 K": 70.5, "1000 K": 83.2}, "isochoric_heat_capacity_J_per_K_mol_atoms": {"50 K": 17.3, "100 K": 22.5, "200 K": 24.3, "298 K": 24.6, "600 K": 24.9, "1000 K": 24.9}, "isochoric_specific_heat_at_298_K_J_per_g_K": 0.264, "mean_on_site_force_constant_N_per_m": {"Rb": 25, "Pb": 76, "Br": 33}, "rms_displacement_along_one_axis_at_298_K_Å": {"Rb": 0.179, "Pb": 0.138, "Br": 0.172}, "rms_displacement_along_one_axis_at_0_K_Å": {"Rb": 0.059, "Pb": 0.04, "Br": 0.057}, "rms_displacement_by_axis_at_298_K_Å": {"Rb": {"c": 0.169, "perpendicular to c": 0.183}, "Pb": {"c": 0.133, "perpendicular to c": 0.141}, "Br": {"c": 0.167, "perpendicular to c": 0.174}}}, "structure": {"cell": {"a": 13.19, "c": 16.374}, "sites": [["Rb", "6a", 0, 0, 0.25], ["Rb", "18e", 0.3823, 0, 0.25], ["Pb", "6b", 0, 0, 0], ["Br", "36f", 0.0338, 0.2004, 0.3931]], "relaxed_in": "r²SCAN+rVV10", "starting_structure": "a measured one from the Crystallography Open Database"}, "ground_state": {"method": "r²SCAN+rVV10", "program": "dft", "energy_above_hull_meV_per_atom": 0, "magnetic_order": "none"}, "notes_on_the_results": {"notes": ["The zone's boundary is listed only where a wave doubles the cell. The softest mode there has 49% of its kinetic energy on Br, 35% on Rb and 17% on Pb, and moves the atoms mostly perpendicular to c. Rb moves furthest.", "The spectrum has no gap wider than 6 cm⁻¹."]}, "run_times": {"this_property": ["r²SCAN+rVV10 single point (22 atoms, 16 k-points): 14 s on 4 vCPUs (AMD EPYC).", "r²SCAN+rVV10 single point, 56 runs: from 9 s (22 atoms, 16 k-points) to 69 s (44 atoms, 8 k-points) on 16 vCPUs, summing to 18 min.", "r²SCAN DFPT permittivity and Born charges with their ground state (22 atoms, 3×3×3 k-mesh, further k-points of its own for the field's response): 18 s on 16 vCPUs (AMD EPYC).", "phonopy, phonon spectrum and thermal properties from given force constants (22 atoms): 4 s on 4 vCPUs (AMD EPYC).", "phonopy, phonon density of states from given force constants (22 atoms): 2 s on 4 vCPUs (AMD EPYC).", "phonopy, phonon dispersion from given force constants (22 atoms): 2 s on 4 vCPUs (AMD EPYC).", "Together these used 4.9 vCPU-hours."]}}